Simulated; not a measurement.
{"series": "Grain boundaries in W (bcc): the misorientation of the (114) twin, on other planes through [1-10]", "what_changes": "the plane's inclination to (114)", "about": "These values are gathered from the members' own records, and the series may have further members that aren't given here. A pair of members is compared in the methods that have both. The methods disagree on it if two put it in opposite orders, each by more than any stated margin, and it's otherwise too close to tell if one is within that margin. Signs are counted likewise. A percentage is null where the mean size is within the margin. Agreement between methods doesn't show that they're right.", "quantities": [{"quantity": "the boundary's energy, in J/m²", "methods_and_checks": ["DFT at 0 K in the DFT code, on the lowest form that a search with potentials found, but for any that was set aside. r²SCAN relaxed it, and PBEsol and RPBE are single points, scaled to their own bulk volumes. The parted faces keep the boundary's repeat, with no larger reconstruction, and may keep part of the boundary. This sort missed its lab check, of clean boundaries in metals. The median of three of our higher-energy boundaries stood for a polycrystal. The energies were measured hot, and ours are at 0 K. Works of separation are unchecked."], "members": [{"member": "0.0°, Σ9 (114)[1-10] symmetric tilt boundary", "r²SCAN": 2.654, "PBEsol": 2.543, "RPBE": 2.341}, {"member": "25.2°, Σ9 (7 7 10)/(-1 -1 14)[1-10] asymmetric tilt boundary", "r²SCAN": 2.905, "PBEsol": 2.794, "RPBE": 2.571}, {"member": "35.3°, Σ9 (111)/(-1-15)[1-10] asymmetric tilt boundary", "r²SCAN": 2.903, "PBEsol": 2.806, "RPBE": 2.585}, {"member": "54.7°, Σ9 (552)/(-1-12)[1-10] asymmetric tilt boundary", "r²SCAN": 2.832, "PBEsol": 2.717, "RPBE": 2.526}, {"member": "70.5°, Σ9 (110)/(-7-78)[1-10] asymmetric tilt boundary", "r²SCAN": 2.96, "PBEsol": 2.814, "RPBE": 2.613}, {"member": "90.0°, Σ9 (221)[1-10] symmetric tilt boundary", "r²SCAN": 2.921, "PBEsol": 2.772, "RPBE": 2.574}], "agreement": {"margin": 0.02, "all methods": {"on_each_member's_sign": {"agree": 6, "disagree": 0}, "on_each_pair's_order": {"agree": 10, "disagree": 0, "too_close_to_tell": 5}}, "PBEsol against r²SCAN": {"on_each_member's_sign": {"agree": 6, "disagree": 0}, "on_each_pair's_order": {"agree": 10, "disagree": 0, "too_close_to_tell": 5}, "mean_difference": -0.121, "mean_absolute_difference_as_percent_of_the_mean_size": 4.2, "mean_absolute_difference_in_changes_between_members_as_percent_of_their_mean_size": 20.5}, "RPBE against r²SCAN": {"on_each_member's_sign": {"agree": 6, "disagree": 0}, "on_each_pair's_order": {"agree": 12, "disagree": 0, "too_close_to_tell": 3}, "mean_difference": -0.327, "mean_absolute_difference_as_percent_of_the_mean_size": 11.4, "mean_absolute_difference_in_changes_between_members_as_percent_of_their_mean_size": 18.0}}}, {"quantity": "the work of separation, in J/m²", "methods_and_checks": ["DFT at 0 K in the DFT code, on the lowest form that a search with potentials found, but for any that was set aside. r²SCAN relaxed it, and PBEsol and RPBE are single points, scaled to their own bulk volumes. The parted faces keep the boundary's repeat, with no larger reconstruction, and may keep part of the boundary. This sort missed its lab check, of clean boundaries in metals. The median of three of our higher-energy boundaries stood for a polycrystal. The energies were measured hot, and ours are at 0 K. Works of separation are unchecked."], "members": [{"member": "0.0°, Σ9 (114)[1-10] symmetric tilt boundary", "r²SCAN": 5.47, "PBEsol": 5.66, "RPBE": 4.78}, {"member": "25.2°, Σ9 (7 7 10)/(-1 -1 14)[1-10] asymmetric tilt boundary", "r²SCAN": 5.13, "PBEsol": 5.33, "RPBE": 4.46}, {"member": "35.3°, Σ9 (111)/(-1-15)[1-10] asymmetric tilt boundary", "r²SCAN": 5.07, "PBEsol": 5.25, "RPBE": 4.39}, {"member": "54.7°, Σ9 (552)/(-1-12)[1-10] asymmetric tilt boundary", "r²SCAN": 5.21, "PBEsol": 5.42, "RPBE": 4.52}, {"member": "70.5°, Σ9 (110)/(-7-78)[1-10] asymmetric tilt boundary", "r²SCAN": 4.53, "PBEsol": 4.75, "RPBE": 3.94}, {"member": "90.0°, Σ9 (221)[1-10] symmetric tilt boundary", "r²SCAN": 4.91, "PBEsol": 5.15, "RPBE": 4.28}], "agreement": {"margin": 0.04, "all methods": {"on_each_member's_sign": {"agree": 6, "disagree": 0}, "on_each_pair's_order": {"agree": 15, "disagree": 0}}, "PBEsol against r²SCAN": {"on_each_member's_sign": {"agree": 6, "disagree": 0}, "on_each_pair's_order": {"agree": 15, "disagree": 0}, "mean_difference": 0.207, "mean_absolute_difference_as_percent_of_the_mean_size": 4.1, "mean_absolute_difference_in_changes_between_members_as_percent_of_their_mean_size": 7.1}, "RPBE against r²SCAN": {"on_each_member's_sign": {"agree": 6, "disagree": 0}, "on_each_pair's_order": {"agree": 15, "disagree": 0}, "mean_difference": -0.658, "mean_absolute_difference_as_percent_of_the_mean_size": 13.0, "mean_absolute_difference_in_changes_between_members_as_percent_of_their_mean_size": 12.2}}}, {"quantity": "the excess volume, in Å³/Å²", "methods_and_checks": ["DFT at 0 K in the DFT code, on the lowest form that a search with potentials found, but for any that was set aside. r²SCAN relaxed it, and PBEsol and RPBE are single points, scaled to their own bulk volumes. The parted faces keep the boundary's repeat, with no larger reconstruction, and may keep part of the boundary. This sort missed its lab check, of clean boundaries in metals. The median of three of our higher-energy boundaries stood for a polycrystal. The energies were measured hot, and ours are at 0 K. Works of separation are unchecked."], "members": [{"member": "0.0°, Σ9 (114)[1-10] symmetric tilt boundary", "r²SCAN": 0.35}, {"member": "25.2°, Σ9 (7 7 10)/(-1 -1 14)[1-10] asymmetric tilt boundary", "r²SCAN": 0.35}, {"member": "35.3°, Σ9 (111)/(-1-15)[1-10] asymmetric tilt boundary", "r²SCAN": 0.33}, {"member": "54.7°, Σ9 (552)/(-1-12)[1-10] asymmetric tilt boundary", "r²SCAN": 0.34}, {"member": "70.5°, Σ9 (110)/(-7-78)[1-10] asymmetric tilt boundary", "r²SCAN": 0.31}, {"member": "90.0°, Σ9 (221)[1-10] symmetric tilt boundary", "r²SCAN": 0.24}]}]}